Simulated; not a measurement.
{"formula": "K8Au2OSe", "space_group": "Cmmm", "property": "Mössbauer parameters", "of": {"nucleus": "197Au"}, "method": {"name": "r²SCAN", "program": "dft", "known_error": "Those of linear gold(I) were 11 to 38% too small, and those of square-planar gold(III) up to 1.9 mm/s off, most of all where the measured one is near zero."}, "notes": ["Spin–orbit coupling is left out, which can move the gradients at and beside Au. In our tests it moved some heavy elements' by next to nothing, and Bi's in Bi₂Se₃ by over half.", "The line was fitted to shifts from −1.47 to +2.45 mm/s, so one outside that range may be further off."], "values": {"sites": {"Au": {"isomer_shift_mm_per_s": null, "quadrupole_splitting_mm_per_s": -0.91, "Vzz_1e21_V_per_m2": -8.25, "asymmetry": 0.51, "Vzz_axis": "along c (towards a neighbouring Au)"}}}, "structure": {"cell": {"a": 10.413, "b": 10.951, "c": 8.73}, "sites": [["K", "4i", 0, 0.2674, 0], ["K", "4j", 0, 0.1975, 0.5], ["K", "8o", 0.3187, 0, 0.2097], ["Au", "4k", 0, 0, 0.166], ["O", "2b", 0.5, 0, 0], ["Se", "2c", 0.5, 0, 0.5]], "relaxed_in": "r²SCAN", "starting_structure": "a calculated one from the Alexandria database"}, "ground_state": {"method": "r²SCAN", "program": "dft", "energy_above_hull_meV_per_atom": 80, "magnetic_order": "none"}, "notes_on_the_results": {"notes": ["The parameters are for atoms at rest. Velocities are for the γ ray of 77.3 keV. The splitting has the sign of eQVzz, for the ground level's tabulated quadrupole moment Q of +547 mb (Stone, IAEA, INDC(NDS)-0833, 2021).", "At Au the isomer shift comes out as +6.65 mm/s.", "By Löwdin's projections in the DFT code, Au's d orbitals hold 9.93 electrons, and dxy + dx²−y² − (dxz + dyz)/2 − dz² is +0.02, with z along the axis of Vzz. These counts move charge from anions to cations, so they compare only between sites with like neighbours, and to about 0.03 electron. A positive imbalance makes Vzz more positive, but uneven p orbitals, which aren't counted, often outweigh it.", "The isomer shift is against a source in Pt, from the density at the nucleus by a straight line that is fitted to the measured shifts of 12 sites. It misses those by nearly a fifth of their range, so the shift isn't given as a value.", "The remaining notes are on the crystal's structure and ground state.", "The crystal's relaxation began in space group P2/m with 12 atoms in the primitive cell, and ended within 0.03 Å of the higher symmetry of space group Cmmm."]}, "run_times": {"this_property": ["r²SCAN single point with electric field gradients (12 atoms, 360 k-points): 95 s on 4 vCPUs (Intel Xeon).", "r²SCAN single point with electric field gradients on a coarser k-mesh as a check (12 atoms, 200 k-points): 65 s on 4 vCPUs (Intel Xeon).", "r²SCAN single point (12 atoms, 200 k-points): 55 s on 16 vCPUs (Intel Xeon).", "Together these used 25 vCPU-minutes."]}}